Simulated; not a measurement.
{"formula": "Sc8GeTe4Se3", "space_group": "R-3m", "property": "electric field gradients and quadrupole couplings", "method": {"name": "r²SCAN", "program": "dft", "known_error": "In our tests on 74 crystals, 83 quadrupole couplings of various elements lay typically 10% from the measured ones, and within 25% four times in five, though small ones can be far off."}, "notes": ["The gradients are for atoms at rest. Vzz is the tensor's principal value of largest size. A coupling is the size of eQVzz/h, for the isotope's tabulated quadrupole moment Q (Stone, IAEA, INDC(NDS)-0833, 2021). A site's number counts its element's sites in the structure's order.", "Spin–orbit coupling is left out, which can move the gradients at and beside Te. In our tests it moved some heavy elements' by next to nothing, and Bi's in Bi₂Se₃ by over half."], "caution": "Some of these results are doubtful; see the notes after them.", "structure": {"cell": {"a": 7.986, "c": 19.947}, "sites": [["Sc", "6c", 0, 0, 0.2618], ["Sc", "18h", 0.1624, 0.8376, 0.0715], ["Ge", "3a", 0, 0, 0], ["Te", "3b", 0, 0, 0.5], ["Te", "9d", 0.5, 0, 0.5], ["Se", "9e", 0.5, 0, 0]], "relaxed_in": "r²SCAN", "starting_structure": "a calculated one from the Alexandria database"}, "values": {"sites": {"Sc1": {"Vzz_1e21_V_per_m2": 0.06, "asymmetry": 0.0, "Vzz_axis": "along c", "isotope": "45Sc", "quadrupole_coupling_size_MHz": 0.309, "highest_NQR_line_MHz": 0.066}, "Sc2": {"Vzz_1e21_V_per_m2": -1.71, "asymmetry": 0.02, "Vzz_axis": "towards a neighbouring Ge", "isotope": "45Sc", "quadrupole_coupling_size_MHz": 9.12, "highest_NQR_line_MHz": 1.95}, "Ge": {"Vzz_1e21_V_per_m2": 0.65, "asymmetry": 0.0, "isotope": "73Ge", "quadrupole_coupling_size_MHz": 3.1, "highest_NQR_line_MHz": 0.516}, "Te1": {"Vzz_1e21_V_per_m2": 5.15, "asymmetry": 0.0}, "Te2": {"Vzz_1e21_V_per_m2": 4.86, "asymmetry": 0.2}, "Se": {"Vzz_1e21_V_per_m2": -1.59, "asymmetry": 0.77}}}, "ground_state": {"method": "r²SCAN", "program": "dft", "energy_above_hull_meV_per_atom": 26, "magnetic_order": "none"}, "notes_on_the_results": {"notes": ["At Sc1, a coarser mesh of k-points changes the gradient by 38%.", "At Ge, Te1, Te2 and Se, a coarser mesh of k-points may change the gradient by up to a quarter, or by 0.04 × 10²¹ V/m² where it is small."]}, "run_times": {"this_property": ["r²SCAN single point with electric field gradients, 2 runs (16 atoms): 9 s (320 k-points) and 18 s (8×8×8 k-mesh) on 16 vCPUs (AMD EPYC)."]}}